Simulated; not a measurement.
{"formula": "ScPtZn2", "space_group": "Pmmn", "property": "surface energy and work function", "of": {"face": "(0 2 1)", "termination": "PtZn, with ScZn at 0.10 Å beneath it as cut"}, "method": {"name": "r²SCAN on a slab", "program": "dft", "known_error": "In our r²SCAN tests, work functions were 0.2 eV too low on average and up to 0.7 (37 faces of 16 crystals), and five elements' mean surface energies within 21% of measurement; compounds' are untested."}, "notes": ["The surface stress is rough: in our test on one face of a metal, it went from 0.8 to 1.9 N/m with the mesh and the thickness.", "The cut breaks 15.9 Pt–Zn (2.65 to 2.84 Å), 15.9 Sc–Zn (2.73 to 2.87 Å), 7.9 Sc–Pt (2.91 Å) and 7.9 Zn–Zn (2.80 to 3.01 Å) bonds per nm², for the two new faces together.", "The slab is bare and stoichiometric. A learned potential (PET-OMat) chose its cut and starting positions, from which r²SCAN relaxed it. A reconstruction may have been missed, and no other thickness was tried.", "The values leave out spin–orbit coupling."], "values": {"surface_energy_J_per_m2": 1.3, "work_function_eV": 4.15, "tensile_surface_stress_averaged_over_directions_N_per_m": 1.0, "outer_atoms_move_out_from_slab_middle_A": {"Zn": 0.02, "Pt": -0.14}}, "structure": {"origin_choice": 2, "cell": {"a": 4.539, "b": 5.809, "c": 4.726}, "sites": [["Sc", "2a", 0.25, 0.25, 0.1461], ["Pt", "2b", 0.25, 0.75, 0.1869], ["Zn", "4e", 0.25, 0.5093, 0.6631]], "relaxed_in": "r²SCAN", "starting_structure": "a calculated one from the Open Quantum Materials Database", "slab": {"atoms": 40, "thickness_A": 12.4, "surface_cell": {"a": 4.54, "b": 11.09, "gamma": 90.0}}}, "ground_state": {"method": "r²SCAN", "program": "dft", "energy_above_hull_meV_per_atom": 24, "magnetic_order": "none"}, "run_times": {"this_property": ["The learned potential PET-OMat, first guess at the structure, which DFT may not use (8 atoms): 11 s on 4 vCPUs (AMD EPYC).", "The learned potential PET-OMat, screening and relaxations of candidate slabs, 3 runs (at most 112 atoms): from 44 s (1 face) to 4.0 min (13 faces) on 16 vCPUs, summing to 5.6 min.", "r²SCAN relaxation in a fixed cell, 4 runs (cell with vacuum): from 19 s (24 atoms, 56 k-points, 7 steps) to 80 s (40 atoms, 32 k-points, 5 steps) on 16 vCPUs, summing to 3.1 min.", "r²SCAN single point, 8 runs: from 12 s (8 atoms, 1,680 k-points) to 73 s (40 atoms, 60 k-points, cell with vacuum) on 16 vCPUs, summing to 4.8 min.", "Together these used 3.6 vCPU-hours.", "These runs were for 4 cuts of its faces together."]}}